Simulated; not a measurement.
{"formula": "Pd2GaAl4", "space_group": "R-3m", "property": "optical response and colour of a metal", "method": {"name": "r²SCAN", "program": "dft", "known_error": "In our tests on 21 metals, its reflectance near 633 nm missed the measured one by 4 percentage points in the median, but by 19 to 28 in copper, TiN and AuAl₂, and in an earlier test by 38 in VN."}, "notes": ["The spectrum is that of independent particles, without local fields or spin–orbit coupling. The free electrons' damping isn't calculated, but taken as 0.1 eV. The transitions between bands are smeared by 0.1 eV, and their lifetimes, which would smooth peaks and dips, are left out.", "A reflectance is a flat surface's at normal incidence, and the colour is that of its mirror reflection in daylight. They and ε are means over polarisations. The film is free-standing and has that mean ε, and the sunlight is AM1.5G. The sphere is far smaller than the wavelength, and a value for a range is a mean over photon energy. The dip is the lowest clear local minimum from 390 to 750 nm, and its place is only rough.", "The lowest plasmon is taken as the first energy at which ε₁ rises through zero with an ε₂ under 2, or under 5 if that zero is sharp. The strongest peak of energy loss can lie far higher. Over 8 eV ε₁ often grazes zero, so the plasmon can be many eV wide, and another zero could have counted. Its energy hasn't been tested against measurement."], "values": {"unscreened_plasma_energy_of_free_electrons_eV": 6.99, "least_unscreened_plasma_energy_over_polarisations_eV": 5.48, "polarisation_of_plasmon_and_onset": "across c", "lowest_plasmon_eV": 16.01, "interband_onset_eV": null, "reflectance_percent": {"450 nm": 56, "550 nm": 56, "633 nm": 71, "650 nm": 73}, "permittivity_at_633_nm": {"ε1": -12, "ε2": 10}, "dip_in_reflectance": {"wavelength_nm": 490, "reflectance_percent": 51}, "interband_ε2": {"0.5 eV": 43, "0.75 eV": 46, "1 eV": 33, "1.25 eV": 25, "1.5 eV": 20, "2 eV": 9.4, "3 eV": 13, "5 eV": 6.2}, "plasmonic_quality_−ε1/ε2_at_633_nm": 1.2, "colour_CIELAB": {"L*": 81, "a*": 11, "b*": 4, "C*": 11}, "sunlight_absorbed_by_an_opaque_piece_percent": 28, "daylight_through_a_10_nm_film_percent": 40, "width_of_hyperbolic_range_eV": 0.0, "absorption_of_a_small_sphere_in_water_um2_per_um3": {"400 to 700 nm": 20, "700 to 1350 nm": 3.0}, "mean_interband_ε2_from_800_to_2500_nm": 34}, "structure": {"cell": {"a": 4.062, "c": 25.793}, "sites": [["Pd", "6c", 0, 0, 0.0975], ["Ga", "3a", 0, 0, 0], ["Al", "6c", 0, 0, 0.1969], ["Al", "6c", 0, 0, 0.3935]], "relaxed_in": "r²SCAN", "starting_structure": "a calculated one from the Alexandria database"}, "ground_state": {"method": "r²SCAN", "program": "dft", "energy_above_hull_meV_per_atom": 114, "magnetic_order": "none"}, "notes_on_the_results": {"notes": ["The free electrons' plasma energy is 6.99 eV (7.6 across c and 5.5 along c). The plasmon is given for light polarised across c, where the crystal conducts best. With the transitions between bands, the lowest plasmon lies at 16.01 eV, where that polarisation's ε₁ rises through zero and ε₂, with the free electrons' part, is 0.56.", "Up to 8 eV, the mean ε₂ of the transitions between bands has a local peak of 14 at 3.1 eV. For light polarised across c, the ε₂ of the transitions between bands is already over 1 at 0.3 eV, the lowest energy that is looked at, so no onset is given. A clear window, in which it stays under 1 just above the plasmon, is looked for only where the plasmon lies under 5 eV.", "At 633 nm, by axis, ε is −15 + 10i across c and −7.4 + 10i along c. Depending on the polarisation, it reflects 76% across c and 62% along c, a contrast of 14 points.", "Between 0.5 and 5 eV, a small sphere of it in water absorbs with its most prominent peak at 2.20 eV, where its cross-section for each volume is 22 μm² per μm³ and ε is −1.2 + 6.7i for the polarisation that absorbs most. By 5 eV that cross-section has risen further, to 84. The sphere's plasmon needs ε₁ near −3.5 and a small ε₂.", "From 2.23 eV to 3.09 eV, ε₁ is negative for one polarisation and positive for another. But to count as hyperbolic it has to be larger in size than ε₂ in both, and no such range is 0.05 eV wide. Within that stretch it comes nearest at 2.40 eV, where ε is −6.5 + 9.2i across c and 6.1 + 9.1i along c."]}, "run_times": {"this_property": ["r²SCAN single point with independent-particle optics (7 atoms, 578 k-points, 289-point k-mesh for the optics, 80 bands, k·p interpolation between the k-points): 34 s on 4 vCPUs (AMD EPYC)."]}}